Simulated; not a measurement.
{"formula": "RbIO4", "space_group": "I4_1/a", "property": "point defect", "of": {"defect": "interstitial O"}, "method": {"name": "r²SCAN supercell at one k-point, searched from several starting structures in PBEsol, corrected for its size, and set against HSE06's band edges", "program": "VASP 6.6.1, with our DFT code for the band edges and the permittivity, and pydefect 0.10.1 for the correction"}, "notes": ["Charges from +2 to −2 were calculated, in a supercell of 60 atoms whose images lie 11.4 Å apart. There, at one mean-value k-point, away from Γ, VASP relaxed 18 defect structures with PBEsol, and then, with r²SCAN, the best at each charge that the defect held. A relaxation stops, often at its first step in the second functional, once it is predicted to gain under 4 meV more in the first or 8 meV in the second, and that gain is counted. One that runs out of steps may have up to 50 meV left. The size correction (after Kumagai and Oba) uses a static permittivity of 4.9 to 5.6 by axis.", "Each charge's spin was chosen at a k-point that splits degenerate levels, and in PBEsol unless another came close there, so a higher one may be the true one. Only its likeliest places were calculated, so a lower one may have been missed. Only the nearest neighbours are listed, so longer bonds may be left out.", "The remaining notes are on the crystal's structure and ground state.", "The gap in r²SCAN is typically 20 to 30% too narrow, by our tests."], "caution": "Some of these results are doubtful; see the notes after them.", "structure": {"origin_choice": 2, "cell": {"a": 5.954, "c": 12.894}, "sites": [["Rb", "4a", 0, 0.25, 0.125], ["I", "4b", 0, 0.25, 0.625], ["O", "16f", 0.1263, 0.0386, 0.7027]], "relaxed_in": "r²SCAN", "starting_structure": "a measured one from the Crystallography Open Database"}, "values": {"stable_charges": null, "transition_levels": null, "formation_energy_with_fermi_level_at_valence_band_top_eV": null, "formation_energy_with_fermi_level_in_mid_gap_eV": null}, "ground_state": {"method": "r²SCAN", "program": "our DFT code", "energy_above_hull_meV_per_atom": 93, "magnetic_order": "none"}, "notes_on_the_results": {"notes": ["The band edges are HSE06's, by our DFT code, 4.6 eV apart. Aligned by the mean electrostatic potential, HSE06's valence-band top lies 0.85 eV below r²SCAN's, and its conduction-band bottom 0.45 eV above r²SCAN's, whose gap is 3.27 eV with the supercell's settings. These values leave out spin–orbit coupling, which hardly changes the ground state's gap. Unless it is said below, a deep level stays put while those edges move, so its depth changes by that edge's shift.", "The defect's levels aren't settled, since at a charge of 0 a run didn't finish or didn't settle.", "The study goes on without counting those runs of the defect, so none of the numbers below is settled. As the Fermi level rises through the gap, the defect's charge goes from +2 to +1, then 0, then −2. (+2/+1) lies 0.20 eV above the valence-band top and 4.37 eV below the conduction-band bottom. (+1/0) lies 1.50 eV above the valence-band top and 3.06 eV below the conduction-band bottom. (0/−2) lies 4.15 eV above the valence-band top and 0.41 eV below the conduction-band bottom. It takes more than one electron at once (negative U), and there the charge −1 lies 0.17 eV higher.", "At a charge of −2, it has 1 I at 1.82 Å, and one O atom has moved 1.1 Å away from it. At a charge of 0, with two unpaired electrons and 94% of the atoms' spin on two O, it has 1 O at 1.23 Å, and 3 O atoms have moved 0.6 to 0.8 Å off their sites. At a charge of +1, with one unpaired electron and 66% of the atoms' spin on two O, it has 1 O at 1.23 Å. At a charge of +2, it has 2 O at 1.41 to 1.46 Å, and one O atom has moved 1.3 Å off its site.", "Formation energy, not settled: 0.94 eV with the Fermi level in mid-gap (−0.76 eV at the valence-band top and 0.11 eV at the conduction-band bottom), with a chemical potential, counted from the element at 0 K, of 0.00 eV for O. By these energies the crystal can't form from I₂ and O₂ at 1000 K and 1 bar (−1.06 eV for I and −1.10 eV for O), so, of the growths that its competing phases allow, the one that needs the least of those gases is taken, whether or not it is the best. Where the energy is below zero, the defect would form until it had moved the Fermi level. These energies put the crystal 88 meV per atom above its competing phases of other formulas, so it is taken as level with them, which narrows the chemical potentials' range or fixes them.", "At a charge of +1 the defect can capture an electron from the conduction-band bottom, which frees 3.06 eV. Its luminescence isn't settled, since its levels aren't, so these numbers are only for information. The atoms then move, by 5.2 amu^½ Å in mass-weighted distance, and give 0.83 eV to phonons, so the emission peaks at 2.24 eV. Of that relaxation, 0.32 eV is the correction for the cell's size, mostly for the ions' polarisation beyond it. The motion and its forces are only those within the cell. By the forces that set off that motion, the phonons' mean energy is 50 meV, and so the Huang–Rhys factor is 17. That makes the band 0.48 eV wide at half its height in the cold, and 0.55 eV at 300 K. The two states' parabolas cross 1.5 eV up, which is the classical barrier to capture without light. Any error in HSE06's gap passes into these energies.", "At a charge of +2 and 0 at least one starting structure didn't settle, or rearranged the whole cell, and is left out. The spin isn't settled, since with three unpaired electrons the charge of +1 lies only about 0.09 eV higher than with one. That near the valence-band top, and at so high a charge, (+2/+1) may not lie in the gap at all, given the error of the correction for the cell's size. Not every starting structure settled in the search for a distortion that traps a hole at a charge of −2, so a lower state at a charge of −1 may have been missed.", "These further numbers aren't settled. At a charge of −1 the search for a trapped hole found one that is bound by 4.25 eV, but its level reached the gap's other edge, where this method can't follow it."], "on_the_method": {"known_error": "This sort of defect wasn't checked systematically, but donors' levels deeper than 0.1 eV were 0.4 eV from measured ones on average, and anion vacancies' 0.6 eV; formation energies were 0.5 eV off for Schottky and Frenkel pairs, nearly all in halides, and a like calculation of neutral oxygen vacancies was 0.8 eV off."}}, "run_times": {"this_property": ["Our DFT code, r²SCAN single point (12 atoms, 36 k-points): 10 s on 4 vCPUs (Intel Xeon).", "Our DFT code, HSE06 single point with band energies (12 atoms, 32 k-points, bands at 1 k-point): 41 s on 16 vCPUs (Intel Xeon).", "Our DFT code, r²SCAN single point with band energies (12 atoms, 75 k-points, bands at 4 k-points): 18 s on 4 vCPUs (Intel Xeon).", "Our DFT code, r²SCAN DFPT Γ-point phonons, permittivity and Born charges with their ground state (12 atoms, 36 k-points, further k-points of its own for the field's response): 31 s on 16 vCPUs (Intel Xeon).", "pydefect, finite-size charge corrections, 27 runs: 2 to 3 s each on 4 vCPUs (Intel Xeon), summing to 58 s.", "Its runs, timed or not, include those on the perfect crystal, and any on an element, but not those behind its hull of competing phases."]}}